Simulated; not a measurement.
{"formula": "HfNiCuAl", "space_group": "P6_3mc", "property": "optical response and colour of a metal", "method": {"name": "r²SCAN", "program": "dft", "known_error": "In our tests on 21 metals, its reflectance near 633 nm missed the measured one by 4 percentage points in the median, but by 19 to 28 in copper, TiN and AuAl₂, and in an earlier test by 38 in VN."}, "notes": ["The spectrum is that of independent particles, without local fields or spin–orbit coupling. The free electrons' damping isn't calculated, but taken as 0.1 eV. The transitions between bands are smeared by 0.1 eV, and their lifetimes, which would smooth peaks and dips, are left out.", "A reflectance is a flat surface's at normal incidence, and the colour is that of its mirror reflection in daylight. They and ε are means over polarisations. The film is free-standing and has that mean ε, and the sunlight is AM1.5G. The sphere is far smaller than the wavelength, and a value for a range is a mean over photon energy. The dip is the lowest clear local minimum from 390 to 750 nm, and its place is only rough.", "r²SCAN puts the filled d bands of Cu too high, so any transitions from them begin too low, in a true metal by some tenths of an eV.", "The lowest plasmon is taken as the first energy at which ε₁ rises through zero with an ε₂ under 2, or under 5 if that zero is sharp. The strongest peak of energy loss can lie far higher. Over 8 eV ε₁ often grazes zero, so the plasmon can be many eV wide, and another zero could have counted. Its energy hasn't been tested against measurement."], "structure": {"cell": {"a": 4.124, "c": 7.917}, "sites": [["Hf", "2b", "1/3", "2/3", 0], ["Ni", "2b", "1/3", "2/3", 0.3354], ["Cu", "2b", "1/3", "2/3", 0.6656], ["Al", "2a", 0, 0, 0.2645]], "relaxed_in": "r²SCAN", "starting_structure": "a calculated one from the Open Quantum Materials Database"}, "values": {"unscreened_plasma_energy_of_free_electrons_eV": 3.34, "least_unscreened_plasma_energy_over_polarisations_eV": 2.47, "polarisation_of_plasmon_and_onset": "across c", "lowest_plasmon_eV": 15.23, "interband_onset_eV": null, "reflectance_percent": {"450 nm": 49, "550 nm": 46, "633 nm": 43, "650 nm": 41}, "permittivity_at_633_nm": {"ε1": 12, "ε2": 15}, "dip_in_reflectance": {"wavelength_nm": 710, "reflectance_percent": 34}, "interband_ε2": {"0.5 eV": 32, "0.75 eV": 37, "1 eV": 29, "1.25 eV": 20, "1.5 eV": 16, "2 eV": 16, "3 eV": 18, "5 eV": 9.9}, "colour_CIELAB": {"L*": 73, "a*": -1, "b*": -3, "C*": 3}, "sunlight_absorbed_by_an_opaque_piece_percent": 50, "daylight_through_a_10_nm_film_percent": 25, "width_of_hyperbolic_range_eV": 0.0, "absorption_of_a_small_sphere_in_water_um2_per_um3": {"400 to 700 nm": 11, "700 to 1350 nm": 7.5}, "mean_interband_ε2_from_800_to_2500_nm": 27}, "ground_state": {"method": "r²SCAN", "program": "dft", "energy_above_hull_meV_per_atom": 10, "magnetic_order": "none"}, "notes_on_the_results": {"notes": ["The free electrons' plasma energy is 3.34 eV (3.7 across c and 2.5 along c). The plasmon is given for light polarised across c, where the crystal conducts best. That polarisation's ε₁ first rises through zero at 0.67 eV, but with an ε₂ of 40 that is too damped to count as a plasmon. The lowest zero that is sharp, or has little loss, is the plasmon at 15.23 eV.", "Up to 8 eV, the mean ε₂ of the transitions between bands has a local peak of 18 at 2.8 eV. For light polarised across c, the ε₂ of the transitions between bands is already over 1 at 0.3 eV, the lowest energy that is looked at, so no onset is given. A clear window, in which it stays under 1 just above the plasmon, is looked for only where the plasmon lies under 5 eV.", "At 633 nm, depending on the polarisation, it reflects 41% across c and 47% along c, a contrast of 6 points.", "Between 0.5 and 5 eV, a small sphere of it in water absorbs with its most prominent peak at 1.64 eV, where its cross-section for each volume is 14 μm² per μm³ and ε is 0.41 + 9.1i for the polarisation that absorbs most. By 5 eV that cross-section has risen further, to 52. The sphere's plasmon needs ε₁ near −3.5 and a small ε₂.", "From 3.14 eV to 4.61 eV, ε₁ is negative for one polarisation and positive for another, and that is the widest of several such stretches. But to count as hyperbolic it has to be larger in size than ε₂ in both, and no such range is 0.05 eV wide. Within that stretch it comes nearest at 3.44 eV, where ε is 3.4 + 9.2i across c and −4.1 + 16i along c."]}, "run_times": {"this_property": ["r²SCAN single point with independent-particle optics (8 atoms, 726 k-points, 125 bands, k·p interpolation between the k-points): 2.4 min on 4 vCPUs (Intel Xeon)."]}}